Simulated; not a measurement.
{"formula": "FeZn", "space_group": "Pmma", "property": "optical response and colour of a metal", "method": {"name": "r²SCAN", "program": "dft", "known_error": "In our tests on 21 metals, its reflectance near 633 nm missed the measured one by 4 percentage points in the median, but by 19 to 28 in copper, TiN and AuAl₂, and in an earlier test by 38 in VN."}, "notes": ["The spectrum is that of independent particles, without local fields or spin–orbit coupling. The free electrons' damping isn't calculated, but taken as 0.1 eV. The transitions between bands are smeared by 0.1 eV, and their lifetimes, which would smooth peaks and dips, are left out.", "A reflectance is a flat surface's at normal incidence, and the colour is that of its mirror reflection in daylight. They and ε are means over polarisations. The film is free-standing and has that mean ε, and the sunlight is AM1.5G. The sphere is far smaller than the wavelength, and a value for a range is a mean over photon energy.", "These are the figures of the magnetic order that is given, and can change much with that order. The plasma energy and colour can be far off if the moments are false.", "The lowest plasmon is taken as the first energy at which ε₁ rises through zero with an ε₂ under 2, or under 5 if that zero is sharp. The strongest peak of energy loss can lie far higher. Over 8 eV ε₁ often grazes zero, so the plasmon can be many eV wide, and another zero could have counted. Its energy hasn't been tested against measurement.", "The remaining notes are on the crystal's structure and ground state.", "r²SCAN puts the magnetic metals Cr, Fe and Co too low in energy beside many of their compounds, so one that has been made can seem unstable, most of all where that element is among its competing phases.", "r²SCAN can give a metal moments that are too large, or that the real one lacks, and can choose the wrong order."], "caution": "The crystal's structure or ground state is in some doubt; see the notes after the results.", "structure": {"cell": {"a": 4.207, "b": 2.584, "c": 4.638}, "sites": [["Fe", "2e", 0.25, 0, 0.1457], ["Zn", "2f", 0.25, 0.5, 0.6595]], "relaxed_in": "r²SCAN", "starting_structure": "a calculated one from the Open Quantum Materials Database"}, "values": {"unscreened_plasma_energy_of_free_electrons_eV": 3.85, "least_unscreened_plasma_energy_over_polarisations_eV": 3.3, "polarisation_of_plasmon_and_onset": "along a", "lowest_plasmon_eV": 14.06, "interband_onset_eV": null, "reflectance_percent": {"450 nm": 51, "550 nm": 58, "633 nm": 57, "650 nm": 55}, "permittivity_at_633_nm": {"ε1": 3.2, "ε2": 26}, "interband_ε2": {"0.5 eV": 66, "0.75 eV": 46, "1 eV": 31, "1.25 eV": 23, "1.5 eV": 22, "2 eV": 26, "3 eV": 15, "5 eV": 9.5}, "colour_CIELAB": {"L*": 80, "a*": -2, "b*": 6, "C*": 6}, "sunlight_absorbed_by_an_opaque_piece_percent": 42, "daylight_through_a_10_nm_film_percent": 20, "width_of_hyperbolic_range_eV": 0.0, "absorption_of_a_small_sphere_in_water_um2_per_um3": {"400 to 700 nm": 14, "700 to 1350 nm": 5.5}, "mean_interband_ε2_from_800_to_2500_nm": 35}, "ground_state": {"method": "r²SCAN", "program": "dft", "energy_above_hull_meV_per_atom": 18, "magnetic_order": "antiferromagnetic"}, "notes_on_the_results": {"notes": ["The free electrons' plasma energy is 3.85 eV (4.7 along a, 3.4 along b and 3.3 along c). The plasmon is given for light polarised along a, where the crystal conducts best. That polarisation's ε₁ first rises through zero at 1.73 eV, but with an ε₂ of 21 that is too damped to count as a plasmon. The lowest zero that is sharp, or has little loss, is the plasmon at 14.06 eV.", "For light polarised along a, the ε₂ of the transitions between bands is already over 1 at 0.3 eV, the lowest energy that is looked at, so no onset is given. A clear window, in which it stays under 1 just above the plasmon, is looked for only where the plasmon lies under 5 eV.", "At 633 nm, depending on the polarisation, it reflects 58% along a, 54% along b and 58% along c, a contrast of 5 points by the unrounded values.", "The absorption of a small sphere of it in water has no strong, clear peak between 0.5 and 5 eV, but rises to 52 μm² per μm³ by 5 eV. The sphere's plasmon needs ε₁ near −3.5 and a small ε₂.", "From 1.96 eV to 2.70 eV, ε₁ is negative for one polarisation and positive for another, and that is the widest of several such stretches. But to count as hyperbolic it has to be larger in size than ε₂ in both, and no such range is 0.05 eV wide. Within that stretch it comes nearest at 2.08 eV, where ε is −4.7 + 24i along a, 4.7 + 25i along b and −3.4 + 27i along c.", "The remaining notes are on the crystal's structure and ground state.", "Another structure of this formula, one from the Materials Project in space group P4/mmm, lies 8 meV per atom below the crystal."]}, "run_times": {"this_property": ["r²SCAN single point with independent-particle optics (8 atoms, 1,980 k-points, 990-point k-mesh for the optics, 111 bands, k·p interpolation between the k-points, spin-polarised): 89 s on 16 vCPUs (AMD EPYC)."]}}